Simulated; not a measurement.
{"series": "on bare Pt(111): MMe₃ dissociates at its bond to Me", "what_changes": "the central atom M", "about": "These values are gathered from the members' own records, and the series may have further members that aren't given here. A pair of members is compared in the methods that have both. The methods disagree on it if two put it in opposite orders, each by more than any stated margin, and it's otherwise too close to tell if one is within that margin. Signs are counted likewise. A percentage is null where the mean size is within the margin. Agreement between methods doesn't show that they're right.", "quantities": [{"quantity": "the largest rise on the whole way from the reactants to the products, any desorption included, in eV", "methods_and_checks": ["Plane-wave PAW DFT on slabs in the DFT code, with no zero-point terms. A learned potential proposed the structures, r²SCAN+rVV10 converged them, and any other method is a single point on those. This sort of step missed our check against measurements. Against 10 barriers from the gas to the dissociation of H₂, CH₄ and NH₃ on elemental metals, derived from experiments, r²SCAN+rVV10 was off by 0.34 eV on average (55% of their mean size), and too low in 9. Of 24 differences over 0.3 eV between those cases, r²SCAN+rVV10 had the right sign in 24, and was off by 0.26 eV (35%) on average. Most of the references are for a rigid face, where ours relaxes. That of H₂ on Ru is on the way in from the gas, where ours is a later saddle. No precursor was checked. RPBE has no dispersion term, so can put a state that dispersion binds, as it does a large adsorbed molecule, far too high. The methods' agreement is therefore also counted without it."], "members": [{"member": "Al (monomer)", "note": "Other bonds changed too, so its value isn't this step's."}, {"member": "Ga", "note": "No saddle was found. Its own record lists a doubt.", "r²SCAN+rVV10": 0.0}, {"member": "In", "note": "No saddle was found. Its own record lists a doubt.", "r²SCAN+rVV10": 0.0}]}, {"quantity": "the reaction energy, in eV", "methods_and_checks": ["Plane-wave PAW DFT on slabs in the DFT code, with no zero-point terms. A learned potential proposed the structures, r²SCAN+rVV10 converged them, and any other method is a single point on those. This sort of step missed our check against measurements. Against 10 barriers from the gas to the dissociation of H₂, CH₄ and NH₃ on elemental metals, derived from experiments, r²SCAN+rVV10 was off by 0.34 eV on average (55% of their mean size), and too low in 9. Of 24 differences over 0.3 eV between those cases, r²SCAN+rVV10 had the right sign in 24, and was off by 0.26 eV (35%) on average. Most of the references are for a rigid face, where ours relaxes. That of H₂ on Ru is on the way in from the gas, where ours is a later saddle. No precursor was checked. RPBE has no dispersion term, so can put a state that dispersion binds, as it does a large adsorbed molecule, far too high. The methods' agreement is therefore also counted without it."], "members": [{"member": "Al (monomer)", "note": "Other bonds changed too, so its value isn't this step's."}, {"member": "Ga", "note": "Its own record lists a doubt.", "r²SCAN+rVV10": -2.69, "rev-vdW-DF2": -2.3, "RPBE": -1.0}, {"member": "In", "note": "Its own record lists a doubt.", "r²SCAN+rVV10": -3.17, "rev-vdW-DF2": -2.74, "RPBE": -1.39}], "agreement": {"margin": 0.03, "all methods but RPBE": {"on_each_member's_sign": {"agree": 2, "disagree": 0}, "on_each_pair's_order": {"agree": 1, "disagree": 0}}, "all methods": {"on_each_member's_sign": {"agree": 2, "disagree": 0}, "on_each_pair's_order": {"agree": 1, "disagree": 0}}, "rev-vdW-DF2 against r²SCAN+rVV10": {"on_each_member's_sign": {"agree": 2, "disagree": 0}, "on_each_pair's_order": {"agree": 1, "disagree": 0}, "mean_difference": 0.41, "mean_absolute_difference_as_percent_of_the_mean_size": 14.0, "mean_absolute_difference_in_changes_between_members_as_percent_of_their_mean_size": 8.3}, "RPBE against r²SCAN+rVV10": {"on_each_member's_sign": {"agree": 2, "disagree": 0}, "on_each_pair's_order": {"agree": 1, "disagree": 0}, "mean_difference": 1.73, "mean_absolute_difference_as_percent_of_the_mean_size": 59.2, "mean_absolute_difference_in_changes_between_members_as_percent_of_their_mean_size": 18.8}}}]}